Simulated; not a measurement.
{"formula": "W3Fe3N", "space_group": "Fd-3m", "property": "Bader charges", "method": {"name": "r²SCAN, with Bader's analysis of the density", "program": "our DFT code", "known_error": "In our tests on over 100 crystals, our DFT code's and VASP's mean charges of an element differed by 0.01 e in the median, and by about 0.3 e at most, in perchlorates, where our DFT code's match a calculation with all the electrons."}, "notes": ["A Bader charge is not an oxidation state: in a salt it's usually smaller, and in an alloy it also counts how the atoms share the space.", "Our own script averages the atoms' charges, and gives any maximum of the density on a bond between two like atoms of a non-metal or metalloid to those atoms.", "Electrons between the atoms, as in an electride, count as an atom's unless the density has a maximum there.", "The values leave out spin–orbit coupling.", "The remaining notes are on the crystal's structure and ground state.", "r²SCAN can give a metal moments that are too large, or that the real one lacks, and can choose the wrong order.", "r²SCAN puts the magnetic metals Cr, Fe and Co too low in energy beside many of their compounds, so this crystal's energy above the hull may be too high."], "values": {"mean_charges_e": {"W": 0.61, "Fe": -0.05, "N": -1.69}, "mean_basin_volumes_Å3": {"W": 14.9, "Fe": 10.9, "N": 8.7}}, "structure": {"origin_choice": 2, "cell": {"a": 11.128}, "sites": [["W", "48f", 0.4282, 0.125, 0.125], ["Fe", "16c", 0, 0, 0], ["Fe", "32e", 0.2069, 0.2069, 0.2069], ["N", "16d", 0.5, 0.5, 0.5]], "relaxed_in": "r²SCAN", "starting_structure": "a calculated one from the Materials Project"}, "ground_state": {"method": "r²SCAN", "program": "our DFT code", "energy_above_hull_meV_per_atom": 92, "magnetic_order": "ferromagnetic"}, "run_times": {"this_property": ["Our DFT code, r²SCAN single point with Bader charges (28 atoms, 7×7×7 k-mesh, spin-polarised): 58 s on 16 vCPUs (AMD EPYC)."]}}